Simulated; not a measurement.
{"formula": "Ba3ZnGe3", "space_group": "C2/m", "property": "electric field gradients and quadrupole couplings", "method": {"name": "r²SCAN", "program": "dft", "known_error": "In our tests on 74 crystals, 83 quadrupole couplings of various elements lay typically 10% from the measured ones, and within 25% four times in five, though small ones can be far off."}, "notes": ["The gradients are for atoms at rest. Vzz is the tensor's principal value of largest size. A coupling is the size of eQVzz/h, for the isotope's tabulated quadrupole moment Q (Stone, IAEA, INDC(NDS)-0833, 2021). A site's number counts its element's sites in the structure's order."], "caution": "Some of these results are doubtful; see the notes after them.", "values": {"sites": {"Ba1": {"Vzz_1e21_V_per_m2": 10.8, "asymmetry": 0.28, "isotope": "137Ba", "quadrupole_coupling_size_MHz": 61.5, "highest_NQR_line_MHz": 31.1}, "Ba2": {"Vzz_1e21_V_per_m2": 2.65, "asymmetry": 0.63, "isotope": "137Ba", "quadrupole_coupling_size_MHz": 15.1, "highest_NQR_line_MHz": 8.03}, "Ba3": {"Vzz_1e21_V_per_m2": -4.03, "asymmetry": 0.14, "isotope": "137Ba", "quadrupole_coupling_size_MHz": 23.0, "highest_NQR_line_MHz": 11.5}, "Zn": {"Vzz_1e21_V_per_m2": -2.63, "asymmetry": 0.47, "Vzz_axis": "at 20° to its shortest bond (to Ge)", "isotope": "67Zn", "quadrupole_coupling_size_MHz": 7.75, "highest_NQR_line_MHz": 2.23}, "Ge1": {"Vzz_1e21_V_per_m2": 9.23, "asymmetry": 0.77, "isotope": "73Ge", "quadrupole_coupling_size_MHz": 43.7, "highest_NQR_line_MHz": 6.93}, "Ge2": {"Vzz_1e21_V_per_m2": -12.6, "asymmetry": 0.75, "isotope": "73Ge", "quadrupole_coupling_size_MHz": 59.7, "highest_NQR_line_MHz": 9.48}, "Ge3": {"Vzz_1e21_V_per_m2": -10.6, "asymmetry": 0.98, "isotope": "73Ge", "quadrupole_coupling_size_MHz": 50.1, "highest_NQR_line_MHz": 7.67}}}, "structure": {"cell": {"a": 11.542, "b": 5.043, "c": 15.554, "beta": 112.95}, "sites": [["Ba", "4i", 0.0387, 0, 0.3824], ["Ba", "4i", 0.0976, 0, 0.9236], ["Ba", "4i", 0.254, 0, 0.2298], ["Zn", "4i", 0.2618, 0, 0.6023], ["Ge", "4i", 0.3699, 0, 0.468], ["Ge", "4i", 0.3944, 0, 0.923], ["Ge", "4i", 0.4443, 0, 0.7704]], "relaxed_in": "r²SCAN", "starting_structure": "a guess, made by putting other elements into a known structure and scaling its cell"}, "ground_state": {"method": "r²SCAN", "program": "dft", "energy_above_hull_meV_per_atom": 58, "magnetic_order": "none"}, "notes_on_the_results": {"notes": ["At Ba1, Ba2, Ba3, Ge1, Ge2 and Ge3, a coarser mesh of k-points may change the gradient by up to a quarter, or by 0.04 × 10²¹ V/m² where it is small.", "Where the asymmetry is near 1, Vzz's sign and axis say little.", "The remaining notes are on the crystal's structure and ground state.", "The ground state's bands, in r²SCAN, touch or overlap only slightly, and that functional can close a real gap."]}, "run_times": {"this_property": ["r²SCAN single point with electric field gradients, 2 runs (14 atoms): 15 s (240 k-points) and 20 s (432 k-points) on 16 vCPUs (AMD EPYC)."]}}